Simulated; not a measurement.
{"material": "amorphous HfSiO₄", "defect": "interstitial Ni", "method": "These results are calculated by density functional theory, in the hybrid HSE06 unless a key names another functional. The film is modelled by 6 periodic cells, with no surface, which were chosen from 8 for a low energy, a wide gap and few dangling bonds. First the learned potential PET-MAD-S 1.6 quenched them from the melt at about 70 K/ps, with springs to keep hot anions from pairing. r²SCAN then aged each by keeping whichever of over 100 local disturbances lowered it, and r²SCAN+rVV10 relaxed it to zero stress. Plain r²SCAN then relaxed its atoms once more. Each site is a random hollow of a cell. The film only relaxes about the defect, and isn't melted or annealed with it, so an impurity that was there during growth may be bonded otherwise. The search can move the defect by a bond or more, and to another place at each charge. Our plane-wave PAW DFT code relaxed each charge at fixed volume and spin, first in r²SCAN (500 eV) from distorted starts and from the neighbouring charges' structures, and then in HSE06 (450 eV) from the best of those, at Γ. Spin–orbit coupling and zero-point motion are left out. Charged cells have Kumagai and Oba's correction, and vertical levels that of Gake et al., both in our own code, with the film's dielectric constants from perturbation theory in r²SCAN, at Γ in one to three of its cells.", "known_error": "In our tests, mostly on vacancies, H and main-group guests in oxides and nitrides, a site's thermodynamic level in HSE06 moved by 0.05 eV in VASP at the same structures (root mean square), by 0.2 in a cell four times as large, and by 0.2 with 60% more starts, which moved a mean of six sites by 0.1. Most hardly moved, and a few by 1 eV or more. Those starts moved HSE06's vertical levels by 0.4 eV, and formation energies in both HSE06 and r²SCAN by 0.2, apart from two sites in Si₃N₄. Where we compared them, HSE06's gaps of such cells lay from about 1.5 eV under measured ones (SiO₂ and AlN) to about 1 over (Nb₂O₅), so whether a level near an edge is in a real film's gap isn't settled.", "check_against_measurements": "In HSE06, eleven vertical levels in amorphous oxides were 0.9 eV from measured absorption, photoemission and detrapping energies (root mean square), which misses our bar of 0.6, though an absorption also has the attraction that these leave out. The error in a change was 1.2 eV, against 2.1 for predicting none. HSE06's thermodynamic levels in two silicate glasses failed against redox potentials in melts: under 80% of pairs were in order, and changes were worse than predicting none. A melt compensates each charge and these cells don't, and the errors follow the defect's charge, by about 1 eV for each unit.", "definitions": "A level is the Fermi level at which two relaxed charges are equal in energy, whatever barrier lies between them. A vertical level keeps the atoms of its first charge, and has no attraction between electron and hole. Each method's edges are its own highest filled and lowest empty levels of the same cell with nothing added. They can be tail states, and they and the film's own traps can lie on the miscoordinated atoms that a fast quench leaves. U is the level at which a charge gains an electron less that at which it loses one. It is given only at sites where every carrier is on or beside the defect, and the spin on the Ni changes in both steps with no bond between anions made or broken, so its mean needn't be the difference of the mean levels. A carrier counts as spread if under about half of it lies in a sphere of 15 atoms' volume. So small a cell can't hold a shallow, hydrogen-like state. A state with no unpaired electron is spin-restricted. Each method has its own state of each charge, which is the lowest that it found, except that one with a spread carrier has to be 0.7 eV lower to count, and one with a carrier trapped elsewhere 0.5 eV. Charges that weren't tried can be lower, as the film itself can trap further carriers. A bond is any contact within 0.45 Å of the covalent radii's sum that no third atom bridges at over 80°. Formation energies have the Fermi level at the method's own valence edge, and exchange atoms with fcc Ni. They leave out what the glass itself gained, where undoing the defect shows a gain. If the Ni held all the change, its formal valence would be the charge. An atom's spin or share is that in its Voronoi cell.", "charges_tried": ["+3", "+2", "+1", "0"], "charges_left_out_as_too_large_for_the_cell": ["+4"], "site": "3 of 6", "place_angstrom": [2.65, 4.3, 0.28], "the_host_cells_atoms_by_number_of_bonds_in_r2scan": {"Hf": {"5": 3, "6": 9, "7": 6}, "O": {"2": 35, "3": 35, "4": 2}, "Si": {"4": 18}}, "structure_before_relaxing_made_from_the_r2scan_host": {"lattice_angstrom": [[11.518, -0.113, 0.34], [-0.113, 11.461, 0.199], [0.34, 0.199, 11.289]], "positions_angstrom": {"Hf1": [7.66, 9.2, 2.18], "Hf2": [6.88, 6.23, 3.73], "Hf3": [9.66, 10.24, 7.6], "Hf4": [7.88, 3.55, 4.8], "Hf5": [10.28, 5.76, 9.98], "Hf6": [1.87, 8.16, 2.47], "Hf7": [10.61, 1.58, 5.61], "Hf8": [9.3, 8.92, 10.45], "Hf9": [7.27, 6.75, 11.38], "Hf10": [7.3, 0.22, 5.04], "Hf11": [2.53, 3.62, 5.85], "Hf12": [1.2, 1.51, 1.29], "Hf13": [2.42, 6.29, 8.42], "Hf14": [11.29, 7.45, 7.28], "Hf15": [5.84, 5.38, 6.86], "Hf16": [1.48, 0.86, 7.5], "Hf17": [9.59, 0.59, 2.69], "Hf18": [4.98, 1.98, 6.75], "O19": [6.54, 9.59, 6.0], "O20": [5.34, 0.03, 6.17], "O21": [5.98, 5.49, 8.83], "O22": [7.21, 1.67, 10.68], "O23": [5.86, 9.75, 2.57], "O24": [10.62, 7.07, 11.47], "O25": [10.53, 7.1, 2.91], "O26": [0.44, 6.56, 8.76], "O27": [6.72, 6.99, 5.91], "O28": [11.37, 9.42, 6.47], "O29": [9.76, 3.47, 5.84], "O30": [6.53, 2.09, 5.36], "O31": [7.47, 4.14, 2.76], "O32": [2.27, 10.68, 8.38], "O33": [4.5, 3.94, 6.6], "O34": [4.78, 9.69, 8.24], "O35": [9.92, 5.5, 7.9], "O36": [4.1, 11.14, 3.84], "O37": [10.92, 6.75, 5.5], "O38": [9.6, 9.0, 1.24], "O39": [0.94, 3.48, 1.36], "O40": [8.79, 10.44, 9.35], "O41": [4.07, 6.64, 6.83], "O42": [8.59, 7.06, 9.86], "O43": [3.47, 5.2, 9.66], "O44": [3.64, 10.18, 10.57], "O45": [4.86, 0.98, 9.79], "O46": [3.94, 9.11, 5.83], "O47": [4.98, 6.28, 3.23], "O48": [0.95, 9.36, 3.75], "O49": [2.9, 8.11, 9.14], "O50": [2.88, 7.24, 4.4], "O51": [5.47, 6.03, 11.29], "O52": [6.28, 4.71, 4.91], "O53": [9.72, 2.86, 8.24], "O54": [4.51, 0.02, 1.01], "O55": [0.67, 8.42, 0.95], "O56": [7.76, 8.18, 4.07], "O57": [0.88, 2.35, 5.79], "O58": [3.36, 9.27, 2.07], "O59": [7.47, 6.99, 1.95], "O60": [11.11, 0.34, 1.5], "O61": [1.78, 7.71, 6.72], "O62": [3.01, 4.6, 4.2], "O63": [3.63, 1.87, 4.95], "O64": [3.06, 2.02, 7.4], "O65": [8.87, 5.54, 4.36], "O66": [5.37, 3.51, 10.48], "O67": [1.83, 4.95, 7.04], "O68": [8.08, 4.77, 0.2], "O69": [8.18, 10.69, 3.71], "O70": [2.5, 6.3, 2.16], "O71": [0.56, 1.94, 8.87], "O72": [9.82, 1.42, 10.4], "O73": [8.67, 0.18, 6.36], "O74": [10.49, 8.63, 8.75], "O75": [10.81, 3.91, 10.33], "O76": [2.63, 1.03, 11.13], "O77": [8.84, 8.62, 6.59], "O78": [10.95, 2.26, 3.45], "O79": [10.83, 11.32, 4.65], "O80": [7.52, 8.84, 11.43], "O81": [8.19, 11.25, 1.25], "O82": [11.07, 0.33, 7.19], "O83": [8.67, 1.66, 4.22], "O84": [1.79, 11.28, 5.4], "O85": [9.98, 4.26, 1.9], "O86": [8.54, 2.22, 1.32], "O87": [6.26, 2.34, 8.23], "O88": [11.47, 4.84, 3.86], "O89": [7.74, 4.32, 6.9], "O90": [2.12, 1.01, 2.9], "Si91": [3.19, 7.68, 5.93], "Si92": [7.57, 8.34, 5.68], "Si93": [10.4, 6.05, 4.17], "Si94": [11.27, 3.71, 2.73], "Si95": [9.3, 4.13, 7.3], "Si96": [10.69, 7.78, 1.45], "Si97": [8.47, 3.89, 1.51], "Si98": [5.95, 2.17, 9.79], "Si99": [3.33, 9.64, 9.08], "Si100": [4.42, 10.41, 2.42], "Si101": [5.05, 9.92, 6.68], "Si102": [5.02, 5.05, 10.07], "Si103": [3.41, 5.94, 3.43], "Si104": [0.46, 10.37, 4.87], "Si105": [4.0, 0.22, 10.91], "Si106": [8.57, 1.3, 11.39], "Si107": [2.99, 0.63, 4.18], "Si108": [10.66, 2.5, 9.55], "Ni109": [2.65, 4.3, 0.28]}}, "gap_in_hse06_ev": 6.04, "gap_in_r2scan_ev": 4.88, "levels": [{"charges": "+3/+2", "above_valence_edge_in_hse06_ev": 0.31, "below_conduction_edge_in_hse06_ev": 5.73, "above_valence_edge_in_r2scan_ev": -0.66, "notes_on_hse06": ["Here a carrier lies mainly on the film's atoms beyond the defect's first neighbours at charge +3, in a trap that the film has anyway or that the defect made."]}, {"charges": "+2/+1", "above_valence_edge_in_hse06_ev": 2.66, "below_conduction_edge_in_hse06_ev": 3.38, "above_valence_edge_in_r2scan_ev": 1.83}, {"charges": "+1/0", "above_valence_edge_in_hse06_ev": 5.34, "below_conduction_edge_in_hse06_ev": 0.7, "above_valence_edge_in_r2scan_ev": 4.02}], "vertical_levels": [{"from_charge": "+2", "to_charge": "+1", "above_valence_edge_in_hse06_ev": 3.99, "below_conduction_edge_in_hse06_ev": 2.04}, {"from_charge": "+1", "to_charge": "+2", "above_valence_edge_in_hse06_ev": 1.65, "below_conduction_edge_in_hse06_ev": 4.39}, {"from_charge": "0", "to_charge": "+1", "above_valence_edge_in_hse06_ev": 3.7, "below_conduction_edge_in_hse06_ev": 2.34}], "u_by_charge_in_hse06_ev": {"+1": 2.68}, "states_in_hse06": [{"charge": "+3", "unpaired_electrons": 1, "carriers": "some trapped elsewhere in the film", "lowest_of_the_charges_tried_at_fermi_levels": "below 0.31 eV", "formation_energy_in_r2scan_ev": -2.76, "correction_included_in_hse06_ev": 2.09, "bonds_of_the_added_Ni": "O at 1.87, O at 1.88, O at 1.91 Å", "atoms_with_most_spin": [{"atom": "Ni109", "spin": 1.78}, {"atom": "O67", "spin": -0.83, "from_the_added_atom_angstrom": 4.8, "bonds": "Hf at 2.07, Hf at 2.12 Å"}, {"atom": "O33", "spin": -0.11, "from_the_added_atom_angstrom": 6.1, "bonds": "Hf at 2.03, Hf at 2.04, Hf at 2.11 Å"}], "other_minima": [{"uncorrected_energy_over_this_in_hse06_ev": 0.0, "unpaired_electrons": 3}, {"uncorrected_energy_over_this_in_hse06_ev": 0.96, "unpaired_electrons": 1, "carriers": "on or beside the defect"}], "unpaired_electrons_tried_in_either_method": [1, 3], "starts": {"HSE06": 3, "r²SCAN": 22}, "largest_force_ev_per_angstrom": 0.038, "relaxed_positions_of_atoms_that_moved_over_0.15_angstrom": {"Hf5": [10.45, 5.91, 9.8], "Hf7": [10.46, 1.5, 5.89], "Hf11": [2.53, 3.39, 5.68], "Hf13": [2.77, 6.39, 8.41], "Hf14": [11.43, 7.41, 7.19], "Hf16": [1.44, 0.91, 7.67], "O21": [4.94, 5.54, 8.71], "O26": [0.72, 6.42, 8.57], "O33": [4.42, 3.9, 6.47], "O35": [10.04, 5.54, 7.78], "O37": [11.09, 6.7, 5.42], "O39": [0.93, 3.68, 1.21], "O40": [8.91, 10.35, 9.38], "O41": [4.13, 6.62, 6.62], "O43": [3.06, 5.32, 10.28], "O45": [4.75, 1.11, 9.77], "O51": [5.39, 6.15, 11.22], "O53": [9.82, 2.84, 8.12], "O60": [11.14, 0.11, 1.61], "O61": [1.93, 7.66, 6.69], "O62": [2.86, 4.59, 4.13], "O66": [5.19, 3.59, 10.56], "O67": [2.22, 4.71, 7.23], "O68": [7.7, 4.63, 0.29], "O71": [0.54, 2.03, 9.01], "O72": [9.71, 1.54, 10.39], "O74": [10.48, 8.36, 8.74], "O75": [10.67, 4.03, 10.24], "O78": [10.92, 2.26, 2.99], "O79": [10.87, 11.44, 4.79], "O82": [11.1, 0.25, 7.36], "O83": [8.79, 1.65, 4.33], "O85": [9.86, 4.34, 1.71], "O87": [6.14, 2.58, 8.3], "O88": [11.37, 4.81, 3.72], "Si91": [3.27, 7.7, 5.8], "Si94": [11.13, 3.78, 2.52], "Si98": [5.85, 2.28, 9.85], "Si102": [4.7, 5.09, 10.25], "Ni109": [1.85, 5.26, 0.64]}}, {"charge": "+2", "unpaired_electrons": 2, "carriers": "on or beside the defect", "lowest_of_the_charges_tried_at_fermi_levels": "above 0.31 eV and below 2.66 eV", "formation_energy_in_r2scan_ev": -3.42, "correction_included_in_hse06_ev": 1.13, "bonds_of_the_added_Ni": "O at 1.86, O at 1.87, O at 1.91 Å", "atoms_with_most_spin": [{"atom": "Ni109", "spin": 1.78}], "unpaired_electrons_tried_in_either_method": [0, 2], "starts": {"HSE06": 2, "r²SCAN": 16}, "largest_force_ev_per_angstrom": 0.016, "relaxed_positions_of_atoms_that_moved_over_0.15_angstrom": {"Hf5": [10.44, 5.89, 9.84], "Hf7": [10.49, 1.5, 5.91], "Hf13": [2.7, 6.27, 8.35], "Hf14": [11.43, 7.41, 7.24], "O21": [4.94, 5.49, 8.68], "O26": [0.65, 6.54, 8.69], "O33": [4.51, 3.88, 6.44], "O37": [11.07, 6.7, 5.45], "O39": [0.96, 3.69, 1.22], "O41": [4.14, 6.61, 6.59], "O43": [3.06, 5.25, 10.27], "O53": [9.84, 2.83, 8.12], "O57": [0.83, 2.29, 5.93], "O60": [11.15, 0.12, 1.61], "O66": [5.2, 3.55, 10.53], "O67": [1.99, 4.87, 7.13], "O68": [7.76, 4.66, 0.27], "O71": [0.56, 1.99, 9.01], "O74": [10.46, 8.42, 8.75], "O75": [10.72, 4.0, 10.25], "O78": [10.94, 2.26, 2.99], "O79": [10.86, 11.43, 4.8], "O82": [11.09, 0.24, 7.38], "O83": [8.81, 1.65, 4.33], "O85": [9.9, 4.35, 1.71], "O87": [6.15, 2.48, 8.28], "O88": [11.39, 4.82, 3.73], "Si94": [11.17, 3.79, 2.53], "Si102": [4.71, 5.05, 10.22], "Ni109": [1.89, 5.25, 0.63]}}, {"charge": "+1", "unpaired_electrons": 1, "carriers": "on or beside the defect", "lowest_of_the_charges_tried_at_fermi_levels": "above 2.66 eV and below 5.34 eV", "formation_energy_in_r2scan_ev": -1.59, "correction_included_in_hse06_ev": 0.35, "bonds_of_the_added_Ni": "O at 2.00, O at 2.01, O at 2.04 Å", "atoms_with_most_spin": [{"atom": "Ni109", "spin": 0.98}], "unpaired_electrons_tried_in_either_method": [1, 3], "starts": {"HSE06": 1, "r²SCAN": 15}, "largest_force_ev_per_angstrom": 0.018, "relaxed_positions_of_atoms_that_moved_over_0.15_angstrom": {"Hf7": [10.5, 1.54, 5.85], "O21": [5.75, 5.47, 8.79], "O39": [1.04, 3.66, 1.23], "O43": [3.33, 5.23, 9.93], "O53": [9.85, 2.79, 8.06], "O78": [10.97, 2.31, 3.04], "O79": [10.86, 11.44, 4.74], "O82": [11.08, 0.27, 7.33], "O85": [10.0, 4.39, 1.7], "Si94": [11.27, 3.82, 2.53], "Ni109": [2.28, 5.12, 0.53]}}, {"charge": "0", "unpaired_electrons": 0, "carriers": "on or beside the defect", "lowest_of_the_charges_tried_at_fermi_levels": "above 5.34 eV", "formation_energy_in_r2scan_ev": 2.43, "bonds_of_the_added_Ni": "O at 1.85, O at 1.90 Å", "unpaired_electrons_tried_in_either_method": [0, 2], "starts": {"HSE06": 2, "r²SCAN": 15}, "largest_force_ev_per_angstrom": 0.038, "relaxed_positions_of_atoms_that_moved_over_0.15_angstrom": {"Hf12": [1.36, 1.67, 1.07], "O21": [5.73, 5.46, 8.82], "O39": [0.98, 3.65, 1.52], "O43": [3.35, 5.08, 9.91], "O44": [3.8, 10.04, 10.52], "O60": [11.14, 0.7, 1.42], "O76": [2.59, 0.73, 11.06], "O78": [10.93, 2.35, 3.57], "O90": [2.16, 1.17, 2.78], "Ni109": [1.95, 4.19, 0.05]}}]}